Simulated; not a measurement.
{"formula": "Y5Si3N9", "space_group": "Cmce", "property": "spin–orbit splittings at the band edges", "method": {"name": "r²SCAN with spin–orbit coupling", "program": "dft", "known_error": "In our tests on 11 semiconductors with no atom heavier than tellurium, r²SCAN's split-off energies were typically 5% under the measured ones (in Carrier and Wei, arXiv:cond-mat/0403409), while its gaps are usually too narrow, and its spin splittings have had only one test against measurement (Sakano et al., arXiv:1205.3005)."}, "notes": ["The bands, and so the gap, were made self-consistent with spin–orbit coupling, with no atom moved.", "The crystal has an inversion, which with time reversal keeps every level twofold, so no band's spins are split.", "Coordinates of k are in the reciprocal axes of the conventional cell.", "The remaining notes are on the crystal's structure and ground state.", "The gap in r²SCAN is typically 20 to 30% too narrow, by our tests."], "values": {"r²SCAN_gap_without_the_coupling_eV": 2.35, "r²SCAN_gap_with_the_coupling_eV": 2.35, "valence_top_at": "zone-boundary point k = (0, 1, 0)", "conduction_bottom_at": "near k = (0.56, 0.02, 0)", "valence_spin_splitting_meV": 0, "valence_spin_splitting_coefficient_α_eV_Å": 0, "conduction_spin_splitting_meV": 0, "conduction_spin_splitting_coefficient_α_eV_Å": 0}, "structure": {"cell": {"a": 10.281, "b": 10.913, "c": 15.314}, "sites": [["Y", "8d", 0.2053, 0, 0], ["Y", "8f", 0, 0.004, 0.1692], ["Y", "8f", 0, 0.01, 0.6093], ["Y", "16g", 0.2073, 0.2368, 0.3694], ["Si", "8e", 0.25, 0.4626, 0.25], ["Si", "8f", 0, 0.2374, 0.7243], ["Si", "8f", 0, 0.2433, 0.5156], ["N", "8f", 0, 0.1337, 0.9443], ["N", "8f", 0, 0.1481, 0.2997], ["N", "8f", 0, 0.2062, 0.1211], ["N", "16g", 0.1264, 0.1403, 0.738], ["N", "16g", 0.1346, 0.1451, 0.5026], ["N", "16g", 0.2307, 0.0364, 0.1519]], "relaxed_in": "r²SCAN", "starting_structure": "a calculated one from the Materials Project"}, "ground_state": {"method": "r²SCAN", "program": "dft", "energy_above_hull_meV_per_atom": 75, "magnetic_order": "none"}, "notes_on_the_results": {"notes": ["Without the coupling, neither edge is a threefold level that lies clear of the other bands, so no split-off energy is given."]}, "run_times": {"this_property": ["r²SCAN+SOC single point with band energies (68 atoms, 16 k-points, with a search for the band edges over many further k-points): 60 s on 16 vCPUs (AMD EPYC)."]}}